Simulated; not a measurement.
{"formula": "HfMo2O8", "space_group": "P-31c", "property": "one free layer's structure and bands, and the energy to peel it off the crystal", "method": {"name": "r²SCAN+rVV10, with HSE06 for the gap that is marked so", "program": "dft", "known_error": "In our tests its exfoliation energies lay within the wide scatter of measurements for three crystals and 35% under the one measurement for a fourth, the gaps of 11 monolayers were on average a fifth narrower than tunnelling spectra give on a substrate (which itself narrows them), and the ionisation energies of three dichalcogenides were within 0.15 eV of the usual values on a substrate, so that with the narrow gaps their affinities came out 0.4 to 0.6 eV too large, while wide-gap BN's ionisation energy was 1.5 eV too small. Those tests were all without HSE06."}, "notes": ["Energies are for each Å² that the layer has in the crystal.", "The layer's other figures leave out spin–orbit coupling.", "The shortest contact between the crystal's layers is O–O.", "The layer was relaxed with about 14 Å of vacuum between its images, keeping its symmetry, and wasn't tested for distortions or unstable vibrations. Its cell is converged to about 0.3% by its stress, with any steps made between relaxations in fixed cells.", "The space group and the ground state are the bulk crystal's, as are the sizes of the errors in the later notes, though their warnings about the method hold for the layer too.", "The remaining notes are on the crystal's structure and ground state.", "A real form can lie above another if it is made at high pressure or temperature. DFT can also misrank two forms, as r²SCAN puts rutile above anatase, and hcp Co above bcc.", "In a wide-gap oxide of Ti, V, Nb, Ta, Mo or W, the gap in r²SCAN+rVV10 is typically 0 to 15% below the measured edge of absorption, by our tests."], "structure": {"free_layer": {"layer_group_in_its_standard_setting": "p-3", "cell": {"a": 9.895, "b": 9.895, "gamma": 120.0}, "columns": ["element", "x", "y", "height_Å"], "atoms": [["Hf", 0.6667, 0.3333, -0.011], ["Hf", 0.0, 0.0, 0.0], ["Hf", 0.3333, 0.6667, 0.011], ["Mo", 0.0005, 0.3337, -1.77], ["Mo", 0.3331, 0.9995, -1.77], ["Mo", 0.6663, 0.6669, -1.77], ["Mo", 0.3337, 0.3331, 1.77], ["Mo", 0.6669, 0.0005, 1.77], ["Mo", 0.9995, 0.6663, 1.77], ["O", 0.0018, 0.3346, -3.447], ["O", 0.3327, 0.9982, -3.447], ["O", 0.6654, 0.6673, -3.447], ["O", 0.477, 0.1899, -1.187], ["O", 0.7129, 0.523, -1.187], ["O", 0.8101, 0.2871, -1.187], ["O", 0.0464, 0.1897, -1.177], ["O", 0.1433, 0.9536, -1.177], ["O", 0.8103, 0.8567, -1.177], ["O", 0.1437, 0.5233, -1.168], ["O", 0.3796, 0.8563, -1.168], ["O", 0.4767, 0.6204, -1.168], ["O", 0.5233, 0.3796, 1.168], ["O", 0.6204, 0.1437, 1.168], ["O", 0.8563, 0.4767, 1.168], ["O", 0.1897, 0.1433, 1.177], ["O", 0.8567, 0.0464, 1.177], ["O", 0.9536, 0.8103, 1.177], ["O", 0.1899, 0.7129, 1.187], ["O", 0.2871, 0.477, 1.187], ["O", 0.523, 0.8101, 1.187], ["O", 0.3346, 0.3327, 3.447], ["O", 0.6673, 0.0018, 3.447], ["O", 0.9982, 0.6654, 3.447]], "relaxed_in": "r²SCAN+rVV10"}, "bulk_crystal": {"cell": {"a": 10.069, "c": 11.401}, "sites": [["Hf", "2b", 0, 0, 0], ["Hf", "4f", "1/3", "2/3", 0.0296], ["Mo", "12i", 0.0166, 0.3429, 0.6529], ["O", "12i", 0.0052, 0.1693, 0.1047], ["O", "12i", 0.0514, 0.3643, 0.8001], ["O", "12i", 0.1634, 0.4966, 0.1307], ["O", "12i", 0.1618, 0.5008, 0.5721]], "relaxed_in": "r²SCAN+rVV10", "starting_structure": "a calculated one from the Materials Project"}}, "values": {"exfoliation_energy_meV_per_Å2": 31.7, "exfoliation_energy_meV_per_atom": 84, "layer_band_gap_eV": 4.09, "layer_band_gap_hse06_eV": 5.16, "layer_band_gap_with_spin_orbit_eV": 4.03, "layer_ionisation_energy_eV": 9.29, "layer_electron_affinity_eV": 5.19, "layer_magnetic_order": "none", "layer_thickness_between_outermost_nuclei_Å": 6.89, "layer_strain_when_freed_percent": -1.7, "layer_spacing_in_the_crystal_Å": 5.7, "shortest_contact_between_layers_Å": 2.87}, "ground_state": {"method": "r²SCAN+rVV10", "program": "dft", "energy_above_hull_meV_per_atom": 22, "magnetic_order": "none"}, "notes_on_the_results": {"notes": ["The layer changes its shape when it's freed, with atoms moving by up to 0.6 Å.", "Whether the layer's gap is direct is left open, since its cell is nearly 3 copies of a smaller one.", "In HSE06, by the DFT code, at the same positions and without spin–orbit coupling, the layer's gap is 5.16 eV. The crystal's gap in HSE06 is 4.67 eV.", "In the DFT code's r²SCAN+rVV10, the layer's gap is 4.03 eV with spin–orbit coupling and 4.09 eV without.", "The remaining notes are on the crystal's structure and ground state.", "The crystal lies 22 meV per atom above another structure of this formula, one from the Materials Project in space group C2/c."]}, "run_times": {"this_property": ["r²SCAN+rVV10 single point, 7 runs: from 24 s (33 atoms, 9 k-points, cell with vacuum) to 2.5 min (66 atoms, 3×3×3 k-mesh) on 4 vCPUs, summing to 6.8 min.", "r²SCAN+rVV10 single point, 3 runs: from 10 s (33 atoms, 9 k-points, cell with vacuum) to 25 s (66 atoms, 3×3×3 k-mesh) on 16 vCPUs, summing to 54 s.", "r²SCAN+rVV10 single point (66 atoms, 3×3×3 k-mesh): 4 s on one H100 GPU.", "r²SCAN+rVV10 relaxation in a fixed cell, 2 runs (33 atoms, 9 k-points, cell with vacuum): 19 s (7 steps) and 52 s (19 steps) on 16 vCPUs (AMD EPYC).", "r²SCAN+rVV10 relaxation in a fixed cell, 2 runs (33 atoms, 9 k-points, cell with vacuum): 4 s (6 steps) and 7 s (18 steps) on one H100 GPU.", "r²SCAN+rVV10 relaxation in a fixed cell (33 atoms, 9 k-points, cell with vacuum, 6 steps): 89 s on 4 vCPUs (Intel Xeon Platinum 8488C).", "r²SCAN+rVV10 single point with band energies, 10 runs (33 atoms, 9 k-points, cell with vacuum): from 17 s (bands at 8 k-points) to 39 s (bands at 28 k-points) on 16 vCPUs (AMD EPYC), summing to 4.6 min.", "HSE06 single point with band energies, 2 runs: 44 s (66 atoms, 2×2×2 k-mesh, bands at 1 k-point) and 63 s (33 atoms, 4 k-points, bands at 3 k-points, cell with vacuum) on 32 vCPUs (AMD EPYC).", "r²SCAN+rVV10+SOC single point with band energies, 2 runs (33 atoms, 4 k-points, bands at 9 k-points, cell with vacuum): 39 to 51 s each on 16 vCPUs (AMD EPYC).", "Together these used 3.7 vCPU-hours and 15 s of an H100."]}}